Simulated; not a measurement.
{"title": "On fluorinated bixbyite In₂O₃(111), with 3.4 F per nm², one In atom takes 2 hfac in exchange for the surface's halide", "sort": "ligand exchange", "process": "A model of a step in thermal atomic layer etching. Materials and reagents are varied systematically, so this pair needn't be a known or workable etch.", "surface": "fluorinated bixbyite In₂O₃(111), with 3.4 F per nm². The reacting atom is one of the top In atoms, chosen for its bonds to F. It starts with 3 O and 3 F as neighbours, of which no F is terminal.", "notation": "Each energy is that of its equation's right side less the left, so it's negative where energy is released. What isn't in square brackets is a gas. hfac is hexafluoroacetylacetonate.", "series": [{"series": "On fluorides and fluorinated surfaces, a metal atom takes 2 hfac in exchange for the surface's halide", "what_changes": "the surface", "here": "fluorinated bixbyite In₂O₃(111), with 3.4 F per nm²"}, {"series": "On fluorinated bixbyite In₂O₃(111), with 3.4 F per nm², one In atom takes 2 of an anionic ligand in exchange for the surface's halide", "what_changes": "the ligand", "here": "hfac"}, {"series": "On fluorinated bixbyite In₂O₃(111), with 3.4 F per nm², one In atom takes one hfac after another", "what_changes": "their number", "here": 2}], "method": {"slab": "The slab was cut from the bulk crystal, with 3 trilayers, of which the lowest is held. Some of the top layer's O were each exchanged for two F, at places that were sought with the learned potential PET-MAD and ranked in r²SCAN+rVV10. Its back has the same ending, which is held too. For this record DFT relaxed all but the 43 held atoms of the slab's 126 (In₄₈O₆₆F₁₂), in a periodic cell of 14.32 by 14.32 Å at 120° (1.78 nm²) that is 27.5 Å high.", "dft": "Plane-wave PAW DFT in our DFT code, with a cutoff of 570 eV (around which the plane waves fade out), a 2×2 mesh of k-points shifted from Γ by 0.5 and 0.5 of a step, Gaussian smearing of 0.02 eV and a dipole correction. Each gas is one molecule in a box, at the same cutoff. Structures were converged on r²SCAN+rVV10's own forces, to 0.03 eV/Å unless a doubt says otherwise, by our optimiser, in which a learned potential only chooses the next point. Each energy is then a single point with a search for lower electronic states, magnetic ones included. The values in HSE06-D3(BJ), rev-vdW-DF2, RPBE and ωB97M-V are such single points on r²SCAN+rVV10's structures, and not those methods' own minima or saddles. RPBE has no dispersion term, so can put a state that dispersion binds, as it does a large adsorbed molecule, far too high.", "search": "Each changed surface was searched with the potential PET-MAD-S 1.6, learned from r²SCAN without spin, with D3(BJ) added, in 192 to 576 relaxations from random starts, short hot dynamics, ligands placed anew and hops of anions. Only forms in which every ligand is whole and bonded to the reacting atom, and no other metal atom has moved by over 1.6 Å, were counted. Those counts include a deeper search, from new starts and with more moves of anions, for the surface with 2 hfac on its In atom and 2 F fewer and the surface without its In atom and 3 F. The vacancy was also searched without the limit on moves, which gained 0.1 eV at most. More starts were then made from these states' forms and their relatives' (with other ligands, or more or fewer, on this slab or a like one), and most were first relaxed and ranked with a second learned potential. Such a start led DFT to the given form of [the surface with 1 hfac on its In atom and 1 F fewer]. This record's counts and times leave out that ranking, and the starts that weren't kept. Molecules' shapes and spins were searched with the learned potential OrbMol-v2. DFT relaxed the lowest one or few of each, and its own lowest is given. A lower form may exist."}, "known_errors": ["This sort missed our check against the temperatures at which chlorosilanes and TiCl₄ begin to etch fluoride powders, which tests only an order. Over 17 cases, the energy of an atom's whole removal from one flat face in r²SCAN+rVV10 put 28 of 38 like pairs (74%) in the measured order, where the mark was 75% and chance gives 50%. Those cases rest on seven slabs, and no other ligand or sort of surface was tested.", "A search with twice the effort and another seed led DFT to a form of one of the changed surfaces over 0.1 eV lower in 11 of 46 repeated cases (by up to 1.33 eV). Those repeats were made without any deeper search. On halides, slabs with 1.5 to 2.1 times the atoms changed 12 cases' energies by 0.076 eV on average (2.1% of their mean size), and by at most 0.22. VASP, on the same structures and where it found the same total moments, changed 26 cases' energies by 0.035 eV on average (1.3% of their mean size), and by at most 0.18. A finer k-mesh changed 24 cases' energies by 0.007 eV on average (0.2% of their mean size), and by at most 0.08.", "With two or more ligands on the atom, one search alone can miss a far lower form. ", "Molecules and crystals passed our check of the changes between like cases, against measured or tabulated enthalpies, which include the vibrations that these energies lack. r²SCAN+rVV10's mean errors, with their shares of the enthalpies' mean size, were 0.17 eV (5%) for 19 sublimations of halides, 0.10 eV (9%) for 13 gaseous dimers and adducts, 0.31 eV (33%) for 9 gas reactions that each exchange two to four F for Cl (half of it from InF₃ alone) and 0.33 eV (35%) for 4 reactions that form gaseous acetylacetonates. In the first two groups its values mostly lie above the enthalpies. On r²SCAN+rVV10's structures the four shares were 4, 8, 50 and 52% in HSE06-D3(BJ); 11, 10, 39 and 46% in rev-vdW-DF2; 43, 42, 41 and 53% in RPBE; 4, 5, 35 and 24% in ωB97M-V.", "Energies are electronic ones, extrapolated to no smearing, with no zero-point, thermal or entropy terms and no spin–orbit coupling. They hold for this slab and coverage, and the slab's size wasn't varied for this case.", "These are differences between minima. No barrier was calculated, nor any decomposition of the ligands, and each gas is the one written molecule, though some would condense or form larger ones."], "values": [{"quantity": "energy to take up the last ligand from its acid", "definition": "[the surface with 1 hfac on its In atom and 1 F fewer] + Hhfac → [the surface with 2 hfac on its In atom and 2 F fewer] + HF", "eV": {"r²SCAN+rVV10": 0.4, "HSE06-D3(BJ)": 0.49, "rev-vdW-DF2": 0.72, "RPBE": 2.21, "ωB97M-V": 0.32}, "agreement": "The 4 methods with dispersion agree on the sign, and span 0.40 eV, or 100% of r²SCAN+rVV10's value. RPBE, without dispersion, has the same sign as r²SCAN+rVV10."}, {"quantity": "energy for the atom to leave with its ligands", "definition": "[the surface with 2 hfac on its In atom and 2 F fewer] → [the surface without its In atom and 3 F] + InF(hfac)₂", "eV": {"r²SCAN+rVV10": 5.08, "HSE06-D3(BJ)": 4.57, "rev-vdW-DF2": 3.68, "RPBE": -0.09, "ωB97M-V": 5.23}, "agreement": "The 4 methods with dispersion agree on the sign, and span 1.55 eV, or 31% of r²SCAN+rVV10's value. RPBE, without dispersion, has the opposite sign to r²SCAN+rVV10."}, {"quantity": "energy for the atom to leave as its plain halide", "definition": "[the starting surface] → [the surface without its In atom and 3 F] + InF₃", "eV": {"r²SCAN+rVV10": 6.65, "HSE06-D3(BJ)": 6.17, "rev-vdW-DF2": 5.54, "RPBE": 3.88, "ωB97M-V": 6.68}, "agreement": "The 4 methods with dispersion agree on the sign, and span 1.14 eV, or 17% of r²SCAN+rVV10's value. RPBE, without dispersion, has the same sign as r²SCAN+rVV10."}, {"quantity": "energy of the whole removal from this site", "definition": "[the starting surface] + 2 Hhfac → [the surface without its In atom and 3 F] + InF(hfac)₂ + 2 HF", "eV": {"r²SCAN+rVV10": 5.29, "HSE06-D3(BJ)": 4.88, "rev-vdW-DF2": 4.5, "RPBE": 3.2, "ωB97M-V": 5.31}, "agreement": "The 4 methods with dispersion agree on the sign, and span 0.81 eV, or 15% of r²SCAN+rVV10's value. RPBE, without dispersion, has the same sign as r²SCAN+rVV10."}], "notes": ["In the search for the surface with 1 hfac on its In atom and 1 F fewer, the learned potential met a form 0.24 eV below the given one, in which a ligand was no longer bonded to the reacting atom, and which DFT didn't calculate. That form was passed over, so the state may be metastable.", "With 1 hfac, 1 of the surface's own F has gone to a new site, and that state's energy includes this, on which the methods can differ much.", "In the search for the surface with 2 hfac on its In atom and 2 F fewer, the learned potential met a form 1.47 eV below its own lowest, in which a ligand was no longer bonded to the reacting atom, and which DFT didn't calculate. That form was passed over, so the state may be metastable.", "With 2 hfac, 2 of the surface's own F have gone to new sites, and that state's energy includes this, on which the methods can differ much."], "states": {"about": "All of these are r²SCAN+rVV10's, unless a key names another method. An atom's number is its place in the cell, and a bonded neighbour is any atom within about 1.3 times the sum of the covalent radii. A slab's gap and edges are those of the whole thin slab at its k-points, surface states and underside included, so they aren't the material's own. Those points omit Γ, so they can overstate even the slab's gap, and serve only to compare states. Where a molecule has no bound empty level, its LUMO is a state of its box. The dipole is the whole cell's, and is positive where its positive end is on top. Numbers differ from state to state. Positions are those of the reacting atom, its ligands and their bonded neighbours, or of the atoms around a vacancy, with the vacuum along +z.", "each": [{"state": "the starting surface", "formula": "In₄₈O₆₆F₁₂", "bonded_neighbours_Å": {"In102": "O85 2.11, O86 2.11, O84 2.11, F122 2.22, F123 2.22, F121 2.22"}, "bonds_that_tie_it_to_the_surface_Å": {"In102": [2.11, 2.11, 2.11, 2.22, 2.22, 2.22]}, "bader_charges_e": {"In102": 2.03}, "gap_eV": {"r²SCAN+rVV10": 1.99, "HSE06-D3(BJ)": 2.96}, "band_edges_from_the_vacuum_eV": {"r²SCAN+rVV10": {"highest_filled": -7.25, "lowest_empty": -5.26}, "HSE06-D3(BJ)": {"highest_filled": -7.94, "lowest_empty": -4.98}}, "dipole_e_Å": 0.04, "positions_Å": "O84 15.99 0.97 12.30; O85 14.33 -1.93 12.30; O86 12.65 0.96 12.30; In102 14.32 0.00 13.16; F121 14.38 1.89 14.32; F122 12.66 -0.89 14.32; F123 15.92 -0.99 14.32"}, {"state": "the surface with 1 hfac on its In atom and 1 F fewer", "formula": "In₄₈C₅HO₆₈F₁₇", "other_starts_relaxed_by_dft_lie_higher_by_eV": [0.15, 0.25, 0.41, 0.43], "bonded_neighbours_Å": {"In102": "O85 2.08, O84 2.10, O86 2.10, O126 2.39, F121 2.19, F122 2.20"}, "bonds_that_tie_it_to_the_surface_Å": {"In102": [2.08, 2.1, 2.1, 2.19, 2.2]}, "ligands'_bonds_to_metal_atoms_Å": ["hfac: O126–In102 2.39, O126–In109 2.38, O138–In109 2.23"], "rise_from_its_starting_place_Å": 0.01, "bader_charges_e": {"In102": 2.01, "O126": -1.25, "O138": -1.22, "sum over the ligands": -0.78}, "gap_eV": {"r²SCAN+rVV10": 2.01, "HSE06-D3(BJ)": 2.98}, "dipole_e_Å": 0.41}, {"state": "the surface with 2 hfac on its In atom and 2 F fewer", "formula": "In₄₈C₁₀H₂O₇₀F₂₂", "other_starts_relaxed_by_dft_lie_higher_by_eV": [0.0, 0.0, 0.15], "bonded_neighbours_Å": {"In102": "O86 2.08, O85 2.09, O84 2.09, O125 2.48, O139 2.51, F121 2.16"}, "bonds_that_tie_it_to_the_surface_Å": {"In102": [2.08, 2.09, 2.09, 2.16]}, "ligands'_bonds_to_metal_atoms_Å": ["hfac: O125–In102 2.48, O125–In109 2.26, O137–In109 2.22", "hfac: O139–In102 2.51, O139–In111 2.43, O151–In111 2.18"], "rise_from_its_starting_place_Å": 0.13, "bader_charges_e": {"In102": 1.99, "O125": -1.26, "O137": -1.25, "O139": -1.26, "O151": -1.24, "sum over the ligands": -1.6}, "gap_eV": {"r²SCAN+rVV10": 1.99, "HSE06-D3(BJ)": 2.95}, "band_edges_from_the_vacuum_eV": {"r²SCAN+rVV10": {"highest_filled": -7.21, "lowest_empty": -5.21}, "HSE06-D3(BJ)": {"highest_filled": -7.91, "lowest_empty": -4.96}}, "dipole_e_Å": 0.05, "positions_Å": "O84 15.94 0.93 12.30; O85 14.32 -1.89 12.34; O86 12.77 0.97 12.42; In102 14.38 -0.03 13.29; In109 16.24 2.84 13.31; In111 10.92 0.23 13.35; F121 16.03 -0.95 14.34; O125 14.71 1.96 14.72; C126 14.46 2.49 15.90; C127 13.54 1.61 16.74; F128 13.30 2.08 17.96; F129 12.35 1.47 16.11; F130 14.08 0.39 16.85; C131 14.89 3.66 16.45; C132 15.85 4.57 15.91; C133 16.37 5.68 16.84; F134 17.31 5.11 17.63; F135 16.97 6.65 16.14; F136 15.45 6.20 17.63; O137 16.56 4.37 14.89; H138 14.48 3.92 17.41; O139 12.53 -1.02 14.68; C140 12.20 -1.57 15.83; C141 13.28 -2.37 16.58; F142 14.50 -2.18 16.04; F143 13.00 -3.67 16.55; F144 13.34 -2.00 17.87; C145 10.97 -1.61 16.44; C146 9.77 -1.00 16.00; C147 8.56 -1.07 16.94; F148 8.48 -2.18 17.65; F149 8.67 -0.03 17.81; F150 7.41 -0.89 16.27; O151 9.63 -0.21 15.05; H152 10.91 -2.20 17.34"}, {"state": "Hhfac", "formula": "C₅H₂O₂F₆", "bonded_neighbours_Å": {"H1": "O14 1.01"}, "bader_charges_e": {"H1": 0.65, "O14": -1.16}}, {"state": "HF", "formula": "HF", "bonded_neighbours_Å": {"H1": "F2 0.92"}, "bader_charges_e": {"H1": 0.72, "F2": -0.72}}, {"state": "the surface without its In atom and 3 F", "formula": "In₄₇O₆₆F₉", "other_starts_relaxed_by_dft_lie_higher_by_eV": [0.38, 0.4, 0.47], "bonded_neighbours_Å": {"O86": "In110 2.06, In61 2.08, In100 2.13", "O85": "In109 2.06, In59 2.08, In101 2.13", "O84": "In108 2.06, In60 2.08, In99 2.13", "F120": "In110 2.12, In101 2.21", "F121": "In109 2.12, In99 2.21", "In110": "O86 2.06, O92 2.15, O89 2.15, O117 2.16, F120 2.12", "In109": "O85 2.06, O91 2.15, O88 2.15, O119 2.16, F121 2.12", "In108": "O84 2.06, O90 2.15, O87 2.15, O118 2.16, F122 2.12"}, "gap_eV": {"r²SCAN+rVV10": 1.71, "HSE06-D3(BJ)": 2.71}, "dipole_e_Å": 0.43, "positions_Å": "O84 16.06 0.93 12.23; O85 14.26 -1.97 12.23; O86 12.65 1.04 12.23; In108 16.14 2.71 13.27; In109 15.75 -2.93 13.27; In110 11.07 0.22 13.27; F120 12.13 -1.15 14.48; F121 16.41 -1.32 14.48"}, {"state": "InF(hfac)₂", "formula": "InC₁₀H₂O₄F₁₃", "bonded_neighbours_Å": {"In1": "F2 1.94, O15 2.13, O29 2.13, O3 2.13, O17 2.13"}, "bader_charges_e": {"In1": 2.08, "F2": -0.72, "O3": -1.19, "O15": -1.19, "O17": -1.19, "O29": -1.19}, "homo_lumo_gap_eV": {"r²SCAN+rVV10": 3.41, "HSE06-D3(BJ)": 4.25}, "positions_Å": "In1 11.36 10.77 10.50; F2 12.52 12.10 9.70; O3 9.42 11.63 10.72; C4 8.43 11.49 9.96; C5 7.24 12.38 10.37; F6 6.84 12.06 11.60; F7 7.60 13.66 10.36; F8 6.19 12.24 9.55; C9 8.30 10.65 8.85; C10 9.31 9.79 8.44; C11 9.05 8.86 7.24; F12 7.84 9.05 6.70; F13 9.97 9.08 6.30; F14 9.15 7.59 7.63; O15 10.46 9.63 8.94; H16 7.37 10.66 8.31; O17 12.50 9.00 10.83; C18 13.05 8.63 11.90; C19 13.90 7.36 11.72; F20 13.12 6.35 11.30; F21 14.50 6.98 12.85; F22 14.84 7.57 10.80; C23 12.95 9.20 13.17; C24 12.16 10.32 13.42; C25 12.08 10.85 14.87; F26 12.85 10.16 15.71; F27 12.47 12.13 14.90; F28 10.82 10.78 15.30; O29 11.46 10.98 12.62; H30 13.50 8.75 13.98"}, {"state": "InF₃", "formula": "InF₃", "bonded_neighbours_Å": {"In1": "F4 1.92, F3 1.92, F2 1.92"}, "bader_charges_e": {"In1": 2.05, "F4": -0.68}}]}, "run_times": ["r²SCAN+rVV10 relaxation in our DFT code, with the learned potential PET-MAD choosing the steps, 18 runs (122 to 152 atoms): 87 to 707 s each on 16 vCPUs (AMD EPYC, AMD EPYC 9755, Intel Xeon).", "r²SCAN+rVV10 single point in our DFT code, with a search for lower electronic states, 18 runs (122 to 152 atoms): 194 to 657 s each on 16 vCPUs (AMD EPYC, AMD EPYC 9755).", "search for low forms with the learned potential PET-MAD and D3(BJ), 7 runs (122 to 152 atoms): 2,041 to 5,142 s each on 16 vCPUs (AMD EPYC, Intel Xeon).", "search for low forms with the learned potential PET-MAD and D3(BJ) (126 atoms): 1,986 s on 32 vCPUs (AMD EPYC).", "rev-vdW-DF2 single point in our DFT code, with a search for lower electronic states, 5 runs (122 to 152 atoms): 163 to 441 s each on 16 vCPUs (AMD EPYC, AMD EPYC 9755).", "RPBE single point in our DFT code, with a search for lower electronic states, 5 runs (122 to 152 atoms): 143 to 425 s each on 16 vCPUs (AMD EPYC, AMD EPYC 9755).", "HSE06-D3(BJ) single point in our DFT code, with a search for lower electronic states, 3 runs (122 to 152 atoms): 30 to 43 s each on one H200.", "ωB97M-V single point in our DFT code, with a search for lower electronic states, 3 runs (122 to 152 atoms): 99 to 137 s each on one H200.", "HSE06-D3(BJ) single point in our DFT code, with a search for lower electronic states, 2 runs (122 to 139 atoms): 34 to 44 s each on one H100.", "ωB97M-V single point in our DFT code, with a search for lower electronic states, 2 runs (122 to 139 atoms): 114 to 143 s each on one H100.", "search for a molecule's low forms with the learned potential OrbMol-v2, 4 runs (2 to 30 atoms): 16 to 354 s each on 8 vCPUs (AMD EPYC).", "r²SCAN+rVV10 relaxation of a molecule in our DFT code, with the learned potential OrbMol-v2 choosing the steps, 4 runs (2 to 30 atoms): 12 to 61 s each on 16 vCPUs (AMD EPYC).", "r²SCAN+rVV10 single point of a molecule in our DFT code, with a search for lower electronic states, 2 runs (15 to 30 atoms): 29 to 61 s each on 16 vCPUs (AMD EPYC).", "rev-vdW-DF2 single point of a molecule in our DFT code, with a search for lower electronic states, 2 runs (15 to 30 atoms): 20 to 39 s each on 16 vCPUs (AMD EPYC).", "RPBE single point of a molecule in our DFT code, with a search for lower electronic states, 2 runs (15 to 30 atoms): 13 to 29 s each on 16 vCPUs (AMD EPYC).", "HSE06-D3(BJ) single point of a molecule in our DFT code, with a search for lower electronic states (15 atoms): 19 s on one H200.", "ωB97M-V single point of a molecule in our DFT code, with a search for lower electronic states (15 atoms): 22 s on one H200.", "r²SCAN+rVV10 single point of a molecule in our DFT code, with a search for lower electronic states, 2 runs (2 to 4 atoms): 32 to 34 s each on 8 vCPUs (AMD EPYC).", "rev-vdW-DF2 single point of a molecule in our DFT code, with a search for lower electronic states, 2 runs (2 to 4 atoms): 18 to 21 s each on 8 vCPUs (AMD EPYC).", "RPBE single point of a molecule in our DFT code, with a search for lower electronic states, 2 runs (2 to 4 atoms): 9 to 11 s each on 8 vCPUs (AMD EPYC).", "HSE06-D3(BJ) single point of a molecule in our DFT code, with a search for lower electronic states, 2 runs (2 to 4 atoms): 19 to 23 s each on 8 vCPUs (AMD EPYC).", "ωB97M-V single point of a molecule in our DFT code, with a search for lower electronic states, 2 runs (2 to 4 atoms): 58 to 66 s each on 8 vCPUs (AMD EPYC).", "HSE06-D3(BJ) single point of a molecule in our DFT code, with a search for lower electronic states (30 atoms): 20 s on one H100.", "ωB97M-V single point of a molecule in our DFT code, with a search for lower electronic states (30 atoms): 35 s on one H100."]}